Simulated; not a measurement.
{"formula": "CsTbCdSe3", "space_group": "Cmcm", "property": "the gap and the moments in a hybrid functional", "method": {"name": "a hybrid functional, starting from the crystal as relaxed in r²SCAN+rVV10", "program": "dft", "settings": {"hybrid": "r2SCANh"}, "run_in": "r²SCANh", "as_run": ["The DFT code calculated the crystal as relaxed in r²SCAN+rVV10, with no atom moved, in r²SCANh, which has 10% exact exchange at every range, with the rest of exchange and correlation from r²SCAN."], "in_general": "Bands and any moments are made self-consistent in the hybrid from the ground state's magnetic order, with atoms held and without spin–orbit coupling. The less a crystal screens, the more exact exchange it needs. In our tests against 125 nonmagnetic solids' measured gaps, HSE06 was mostly nearer where PBE0 gave under 5 eV, which averaged 0.5 too wide. PBE0 was nearer above. Beyond 6.5 eV both fell short. The DFT code gives the levels and the moments, and our own scripts find the band edges among them.", "caveats": ["The 4f electrons of Tb are held in the core, so these bands lack their levels, some of which may really lie inside a gap.", "Our PAW files hold the 4f electrons of Tb in the core, as those of a trivalent ion, so its 4f moments and levels are left out unless a method treats that shell by name."]}, "notes": ["The DFT code calculated the crystal as relaxed in r²SCAN+rVV10, with no atom moved, in r²SCANh, which has 10% exact exchange at every range, with the rest of exchange and correlation from r²SCAN.", "The 4f electrons of Tb are held in the core, so these bands lack their levels, some of which may really lie inside a gap."], "structure": {"cell": {"a": 4.254, "b": 15.818, "c": 11.094}, "sites": [["Cs", "4c", 0, 0.257, 0.25], ["Tb", "4a", 0, 0, 0], ["Cd", "4c", 0, 0.5427, 0.25], ["Se", "4c", 0, 0.9405, 0.25], ["Se", "8f", 0, 0.3787, 0.5449]], "relaxed_in": "r²SCAN+rVV10", "starting_structure": "a measured one from the Crystallography Open Database"}, "values": {"band_gap_by_r²SCANh_in_eV": 3.2}, "notes_on_the_results": {"notes": ["Band gap (r²SCANh): 3.20 eV, indirect, from Γ to the zone-boundary point k = (0, 1, 0). The least direct gap is 3.24 eV, at Γ. r²SCAN+rVV10's own gap is 2.61 eV, and its least direct gap is 2.64 eV. Here k is in the reciprocal axes of the conventional cell."]}, "run_times": {"this_calculation": ["r²SCANh single point with band energies (12 atoms, 24 k-points, bands at 3 k-points): 99 s on 16 vCPUs (AMD EPYC)."]}}